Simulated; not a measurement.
{"formula": "CaMgPt2Ga4", "space_group": "Amm2", "property": "relaxed structure and formation energy", "method": {"name": "r²SCAN", "program": "our DFT code", "known_error": "On alloys and other crystals with few anions or none in our tests, it missed measured formation enthalpies by 0.05 eV per atom and volumes by 1.5% on average. Its competing phases and elements may have used any of our builds. Put on one zero, their energies agreed within 0.13 meV per atom in nine of ten, but about one magnetic run in fifty ended in another state."}, "notes": ["A learned potential took the relaxation's first steps, and DFT finished it. No distortion of lower symmetry was looked for, except any that an order of spins or orbitals brings, so the crystal may be unstable against one.", "The values with spin–orbit coupling rest on a further run, with no atom moved. All the others leave it out. In our tests on six compounds, our DFT code and VASP differed by 0.01 eV per atom on average in the coupling's effect on the formation energy.", "The hull is built from a list of measured and predicted phases of these elements, in the same method. Most of those were relaxed by a learned potential and then loosely by DFT, which in a few left the potential's cell as it was.", "In our tests the cohesive energies of 22 transition metals missed by 0.4 eV per atom on average, and a compound carries its elements' errors in proportion.", "The states at the Fermi level are averaged over about 0.1 eV.", "A label such as Pt1 counts that element's sites, in the structure's order.", "The formation energy is relative to fcc Ca, hcp Mg, fcc Pt and α-Ga.", "Our list of phases has no other structure of this formula, so none was compared."], "values": {"formation_energy_eV_per_atom": -0.732, "energy_above_hull_meV_per_atom": 30, "cohesive_energy_eV_per_atom": 4.05, "band_gap_eV": 0.0, "states_at_fermi_level_per_eV_per_atom": 0.32, "unenhanced_sommerfeld_coefficient_mJ_per_K2_per_mol_of_atoms": 0.76, "density_g_per_cm3": 8.5, "volume_Å3_per_atom": 17.91, "magnetic_order": "none", "formation_energy_with_spin_orbit_eV_per_atom": -0.72, "band_gap_with_spin_orbit_eV": 0.0, "states_at_fermi_level_with_spin_orbit_per_eV_per_atom": 0.32, "dimensions_of_bonding": 3, "is_polar": true, "nearest_neighbours_Å": {"Pt–Ga": 2.57, "Mg–Pt": 2.76, "Ca–Pt": 2.77}, "neighbours": {"Ca": "3 Pt (1 at 2.77 and 2 at 2.95 Å) and 10 Ga (4 at 3.08, 2 at 3.15 and 4 at 3.26 Å)", "Mg": "3 Pt (1 at 2.76 and 2 at 2.96 Å) and 10 Ga (4 at 3.01, 2 at 3.07 and 4 at 3.26 Å)", "Pt1": "6 Ga (2 at 2.60 and 4 at 2.65 Å) and 3 Ca (1 at 2.77 and 2 at 2.95 Å)", "Pt2": "6 Ga (2 at 2.57 and 4 at 2.59 Å) and 3 Mg (1 at 2.76 and 2 at 2.96 Å)", "Ga1": "3 Pt (1 at 2.57 and 2 at 2.65 Å), 4 Ga (1 at 2.78, 1 at 2.88 and 2 at 3.10 Å), 2 Mg at 3.01 Å and 3 Ca (1 at 3.15 and 2 at 3.26 Å)", "Ga2": "3 Pt (2 at 2.59 and 1 at 2.60 Å), 4 Ga (1 at 2.72, 1 at 2.78 and 2 at 3.10 Å), 3 Mg (1 at 3.07 and 2 at 3.26 Å) and 2 Ca at 3.08 Å"}, "shortest_distances_of_other_pairs_Å": {"Ca–Mg": 3.81}, "lowest_mixture_of_other_formulas": [{"formula": "CaPtGa3", "space_group": "Cmcm", "share_of_atoms": 0.625, "formation_energy_eV_per_atom": -0.751, "structure_is_by_analogy": true}, {"formula": "MgPtGa", "space_group": "Pnma", "share_of_atoms": 0.375, "formation_energy_eV_per_atom": -0.782, "structure_is_by_analogy": true}], "energy_above_that_mixture_meV_per_atom": 30}, "structure": {"cell": {"a": 7.049, "b": 4.194, "c": 9.691}, "sites": [["Ca", "2a", 0, 0, 0], ["Mg", "2b", 0.5, 0, 0.1503], ["Pt", "2a", 0, 0, 0.2858], ["Pt", "2b", 0.5, 0, 0.866], ["Ga", "4c", 0.2043, 0, 0.7108], ["Ga", "4c", 0.3068, 0, 0.4342]], "relaxed_in": "r²SCAN", "before_relaxation": {"source": "a calculated one from the Open Quantum Materials Database", "space_group": "Amm2", "cell": {"a": 7.017, "b": 4.25, "c": 9.777}, "sites": [["Ca", "2a", 0, 0, 0], ["Mg", "2b", 0.5, 0, 0.1553], ["Pt", "2a", 0, 0, 0.2865], ["Pt", "2b", 0.5, 0, 0.8706], ["Ga", "4c", 0.2044, 0, 0.7104], ["Ga", "4c", 0.3059, 0, 0.4396]]}}, "notes_on_the_results": {"notes": ["No lower state came from starting with parallel or opposed spins."]}, "run_times": {"relaxation_and_ground_state": ["The learned potential PET-MAD, first guess at the structure, which DFT may not use (8 atoms): 9 s on 4 vCPUs (AMD EPYC).", "Our DFT code, r²SCAN single point, 7 runs (8 atoms): from 12 s (240 k-points, light settings) to 31 s (600 k-points) on 4 vCPUs (AMD EPYC), summing to 2.1 min.", "Our DFT code, r²SCAN single point, 4 runs (16 atoms, spin-polarised, light settings): from 10 s (120 k-points) to 18 s (150 k-points) on 16 vCPUs (AMD EPYC), summing to 56 s.", "Our DFT code, r²SCAN relaxation, 2 runs (8 atoms): 11 s (300 k-points, 5 steps) and 15 s (600 k-points, 4 steps) on 16 vCPUs (AMD EPYC).", "Our DFT code, r²SCAN single point with band energies (8 atoms, 288 k-points, bands at 286 k-points): 17 s on 16 vCPUs (AMD EPYC).", "Our DFT code, r²SCAN single point with density of states (8 atoms, 144 k-points, 1,152-point k-mesh for the density of states): 33 s on 4 vCPUs (AMD EPYC).", "Our DFT code, r²SCAN+SOC single point with density of states (8 atoms, 144 k-points, 1,152-point k-mesh for the density of states): 29 s on 16 vCPUs (AMD EPYC).", "Together these used 45 vCPU-minutes."]}}